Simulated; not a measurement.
{"formula": "NdPO4", "space_group": "P2_1/c", "property": "relaxed structure and ground state", "method": {"name": "B3LYP", "program": "our DFT code", "in_general": "The crystal is relaxed with density functional theory in our DFT code, a plane-wave PAW code, using B3LYP, a hybrid functional that was fitted to molecules, with a fifth of exact exchange, with spin. DFT starts from a learned potential's guess (PET-MAD or PET-OMat) where that lies near the starting structure, and from the starting structure too where the guess goes far. A few collinear magnetic orders are tried wherever a moment survives, and the relaxation keeps the starting symmetry unless such an order lowers it. All this is at 0 K, for perfectly ordered crystals, without zero-point energy, spin–orbit coupling, a Hubbard U or long-range dispersion forces. Here r²SCAN relaxes each crystal first and searches its magnetic orders. B3LYP then relaxes it again on a coarser k-mesh, and its energy is corrected to the usual mesh by the change that r²SCAN shows between the two. In HSE06, where we tested it, that leaves an error of about 2 meV per atom in an insulator, and up to 20 in a metal. Where both functionals give a crystal no moments and a gap of over 0.15 eV, and r²SCAN shows that the coarser mesh displaces its structure, that is corrected in the same way.", "caveats": ["Holding 4f in the core can leave false steps in formation energy against La and Lu, which keep it in the valence. We haven't measured them in B3LYP. A frozen 4f shell overstates the lanthanides' contraction. In our r²SCAN tests against measured cells, insulators' volumes were typically 2% too large with Pr or Nd and 1 to 2% too small with Dy to Tm, against 0.5% too large with Y, La or Lu.", "Our PAW files hold the 4f electrons of Nd in the core, as those of a trivalent ion, so its 4f moments and levels are left out unless a method treats that shell by name."]}, "notes": ["Nd is calculated as trivalent, with its 4f electrons held in the core, so their moment and levels are left out. Its PAW file is pslibrary's, regenerated by Quantum ESPRESSO 7.5's atomic code with an added f projector that was set by agreement with VASP.", "Holding 4f in the core can leave false steps in formation energy against La and Lu, which keep it in the valence. We haven't measured them in B3LYP. A frozen 4f shell overstates the lanthanides' contraction. In our r²SCAN tests against measured cells, insulators' volumes were typically 2% too large with Pr or Nd and 1 to 2% too small with Dy to Tm, against 0.5% too large with Y, La or Lu."], "values": {"volume_Å3_per_atom": 12.65, "density_g_per_cm3": 5.23, "formation_energy_eV_per_atom": -3.214, "band_gap_eV": 7.68, "least_direct_gap_eV": 7.71, "magnetic_order_without_4f_moments": "none"}, "structure": {"cell": {"a": 6.481, "b": 7.046, "c": 8.206, "beta": 125.89}, "sites": [["Nd", "4e", 0.1888, 0.1559, 0.2843], ["P", "4e", 0.3074, 0.6598, 0.1973], ["O", "4e", 0.1191, 0.6706, 0.6184], ["O", "4e", 0.1873, 0.5049, 0.2492], ["O", "4e", 0.338, 0.5997, 0.0321], ["O", "4e", 0.4197, 0.2097, 0.1258]], "relaxed_in": "B3LYP", "starting_structure": "a measured one from the Crystallography Open Database", "before_relaxation": {"space_group": "P2_1/c", "cell": {"a": 6.405, "b": 6.95, "c": 8.123, "beta": 126.33}, "sites": [["Nd", "4e", 0.1823, 0.1581, 0.2818], ["P", "4e", 0.309, 0.6626, 0.1963], ["O", "4e", 0.1172, 0.6669, 0.6185], ["O", "4e", 0.1928, 0.5046, 0.2498], ["O", "4e", 0.3326, 0.604, 0.0253], ["O", "4e", 0.4122, 0.2153, 0.1249]]}}, "measured": ["Measured at an unlisted temperature: a = 6.405 Å, b = 6.950 Å, c = 8.123 Å and β = 126.33° (Ni et al., American Mineralogist 80, 21, 1995; COD 9001650). The relaxed volume is 4.2% larger. In the measured cell, the relaxed fractional coordinates put every atom within 0.06 Å of its measured place."], "notes_on_the_results": {"notes": ["Relaxed NdPO₄: space group P2_1/c, 24 atoms in the primitive cell, 12.65 Å³ per atom, 5.23 g/cm³", "Neighbours: Nd has 9 O at 2.45 to 2.83 Å [1 more O at 3.31 Å]. P has 4 O (1 at 1.53, 2 at 1.54 and 1 at 1.55 Å). O1 has 1 P at 1.55 Å and 3 Nd (1 at 2.57, 1 at 2.68 and 1 at 2.83 Å). O2 has 1 P at 1.54 Å and 2 Nd at 2.48 and 2.52 Å. O3 has 1 P at 1.54 Å and 2 Nd at 2.45 and 2.53 Å. O4 has 1 P at 1.53 Å and 2 Nd at 2.46 and 2.52 Å.", "Formation energy: −3.214 eV per atom, from double hcp Nd (space group P6_3/mmc), black P (space group Cmce; measured enthalpies start from red P or else from white P, which lies higher) and O₂ molecules.", "Magnetism: no moments. Nd's 4f moment is left out, since its 4f electrons are held in the core.", "r²SCAN had relaxed the crystal to 12.28 Å³ per atom.", "Band gap (B3LYP): 7.68 eV, indirect, from the zone-boundary point k = (0.5, 0, 0) to Γ. The least direct gap is 7.71 eV, at Γ. On this structure r²SCAN's gap is 6.19 eV, and its least direct gap is 6.22 eV. Here k is in the reciprocal axes of the conventional cell."]}, "run_times": {"this_calculation": ["The learned potential PET-OMat, first guess at the structure, which DFT may not use (24 atoms): 10 s on 4 vCPUs (Intel Xeon).", "Our DFT code, r²SCAN single point, 2 runs (24 atoms): 9 s (12 k-points) and 32 s (36 k-points, spin-polarised) on 4 vCPUs (AMD EPYC).", "Our DFT code, r²SCAN single point, 2 runs (24 atoms, 126 k-points): 7 to 10 s each on 16 vCPUs.", "Our DFT code, r²SCAN relaxation (24 atoms, 36 k-points, 7 steps): 28 s on 16 vCPUs (AMD EPYC).", "Our DFT code, B3LYP relaxation (24 atoms, 12 k-points, 8 steps): 3.9 min on 16 vCPUs (AMD EPYC).", "Our DFT code, r²SCAN single point with band energies, 2 runs (24 atoms, 36 k-points): 5 s (bands at 21 k-points) and 11 s (bands at 89 k-points) on 16 vCPUs (AMD EPYC).", "Our DFT code, B3LYP single point with band energies (24 atoms, 3×3×3 k-mesh, bands at 5 k-points): 3.3 min on 16 vCPUs (AMD EPYC).", "Together these used 2.3 vCPU-hours."]}}